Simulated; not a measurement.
{"material": "amorphous Ti₀.₇Hf₀.₃O₁.₄₅N₀.₃₆ on InGaSb₂", "family": "amorphous insulators on silicon, germanium and other cubic channels", "design": {"channel": "InGaSb2", "host": "Ti", "guest": "Hf", "share": 0.3, "nitrogen": 0.2}, "what": "one periodic stack of amorphous Ti₀.₇Hf₀.₃O₁.₄₅N₀.₃₆ and InGaSb₂(001), with two interfaces", "formula": "Ga24Hf18In24Ti42N24O96Sb40", "method": "A stack is periodic, with two abrupt interfaces on InGaSb₂(001), and has no native oxide, interlayer, hydrogen or fixed charge. Both of the channel's faces end in Ga and In. The insulator has just enough extra anions to take the electrons of the faces' cut bonds. The channel is an unstrained, ordered cell of eight atoms, and not a random alloy. The insulator was melted and quenched between the faces by the learned potential PET-MAD, with every mass set to 25 u, under restraints that keep the channel whole, its back bonds free of anions, the anions apart and the film unpolarised. Then r²SCAN relaxed it for up to about eight steps at one k-point, with the channel's inner planes held, and lined up the two sides by the potentials at their atoms. The insulator's edges are medians over 6 cells of the glass alone, which PET-MAD quenched and r²SCAN relaxed. They are from PBE0 with 1/ε∞ of exact exchange, in one snapshot of PET-MAD's zero-point and 300 K vibrations. The channel's edges are HSE06's at r²SCAN's lattice, with the valence edge raised as spin–orbit coupling raises r²SCAN's. The code is our DFT code, but for the channel's lattice and spin–orbit shift and the glass's ε∞, which are VASP's.", "check_against_measurements": {"summary": "This method failed its check, against internal photoemission from one group on 12 channels and photoemission from seven groups on silicon. Between channels, a change in the insulator's conduction edge over the channel's valence edge was 0.68 eV off (root mean square), where 0.5 was allowed and predicting no change gives 0.70. A change of insulator was 0.69 eV off for electrons, against 0.64, and 0.87 for holes, against 0.92. Without silica, both were about twice as far off as predicting no change. Against internal photoemission, the conduction edges of insulators other than silica lay 0.5 eV too low on silicon, on average, and 0.5 eV too high on germanium. Barriers for holes were 0.7 eV too high on average, and Al₂O₃'s and HfO₂'s on silicon 0.9 to 2.3 eV too high. Nine of the alloy channels weren't compared, SiGe among them. The channel's gap, which the barrier for electrons subtracts, is unchecked, as are the density, the permittivity and the bonds.", "properties": {}}, "caveats": ["The potential feels no long-range field, and it sets where the ions near the interface end up, and so the interface's dipole. Melting eight pairs again in r²SCAN moved their mean barriers by up to 0.7 eV, and the standard errors leave that out.", "A stack has a gap if r²SCAN gives it over 0.3 eV at its one k-point. The others are averaged in, and the mean is unsound if they are the majority.", "By our own rule, a cell is partly crystallised if its cations' strongest Bragg peak is over half a perfect crystal's. Glassy ones have 0.15 to 0.4 of it, and some lie between.", "The hybrid's gaps of these glasses can miss those of real films by about 2 eV either way. Silica's is 9.9 eV against a measured 8.9 (Afanas'ev and Stesmans, 2000)."], "caution": "Some of these results are doubtful; see the notes after them.", "this_stack": {"electron_barrier_ev": 1.739, "hole_barrier_ev": 1.863, "r2scan_gap_at_one_k_point_ev": 1.024}, "mean_of_all_stacks": {"electron_barrier_ev": 1.281, "hole_barrier_ev": 2.321, "percent_with_a_gap": 100.0}, "partly_crystallised": false, "strongest_bragg_peak_of_the_cations": 0.218, "mean_atom_of_the_channel_faces": {"bonds_to_insulator_anions": 2.062, "bonds_to_insulator_cations": 0.375, "bonds_along_the_face": 0.0, "share_with_under_four_bonds": 0.125}, "largest_force_left_ev_angstrom": 0.235, "quench_ps": 14.1, "structure_from_learned_potential": {"lattice_angstrom": [[12.697, 0.0, 0.0], [0.0, 12.697, 0.0], [0.0, 0.0, 32.203]], "sites_fractional": [["Ga", 0.0235, 0.0316, 0.4931], ["In", 0.2543, 0.272, 0.4946], ["Ga", 0.0127, 0.5134, 0.5043], ["In", 0.2249, 0.7397, 0.5013], ["Ga", 0.5028, 0.0311, 0.4922], ["In", 0.7563, 0.2535, 0.4987], ["Ga", 0.4975, 0.4939, 0.4745], ["In", 0.6988, 0.7008, 0.491], ["Sb", 0.109, 0.3839, 0.4435], ["Sb", 0.3777, 0.135, 0.4412], ["Sb", 0.116, 0.8786, 0.4465], ["Sb", 0.3687, 0.6351, 0.443], ["Sb", 0.635, 0.371, 0.4369], ["Sb", 0.8824, 0.1291, 0.4448], ["Sb", 0.6028, 0.87, 0.4466], ["Sb", 0.881, 0.6236, 0.4476], ["Ga", 0.0006, 0.2506, 0.395], ["In", 0.2486, 0.9971, 0.3946], ["Ga", 0.9956, 0.75, 0.3968], ["In", 0.2464, 0.4991, 0.394], ["Ga", 0.5049, 0.2527, 0.3927], ["In", 0.7467, 0.9938, 0.3971], ["Ga", 0.497, 0.7506, 0.3942], ["In", 0.7599, 0.5084, 0.3922], ["Sb", 0.1164, 0.125, 0.345], ["Sb", 0.3836, 0.375, 0.345], ["Sb", 0.1164, 0.625, 0.345], ["Sb", 0.3836, 0.875, 0.345], ["Sb", 0.6164, 0.125, 0.345], ["Sb", 0.8836, 0.375, 0.345], ["Sb", 0.6164, 0.625, 0.345], ["Sb", 0.8836, 0.875, 0.345], ["Ga", 0.0, 0.0, 0.2957], ["In", 0.25, 0.25, 0.2957], ["Ga", 0.0, 0.5, 0.2957], ["In", 0.25, 0.75, 0.2957], ["Ga", 0.5, 0.0, 0.2957], ["In", 0.75, 0.25, 0.2957], ["Ga", 0.5, 0.5, 0.2957], ["In", 0.75, 0.75, 0.2957], ["Sb", 0.1164, 0.375, 0.2464], ["Sb", 0.3836, 0.125, 0.2464], ["Sb", 0.1164, 0.875, 0.2464], ["Sb", 0.3836, 0.625, 0.2464], ["Sb", 0.6164, 0.375, 0.2464], ["Sb", 0.8836, 0.125, 0.2464], ["Sb", 0.6164, 0.875, 0.2464], ["Sb", 0.8836, 0.625, 0.2464], ["Ga", 0.0, 0.25, 0.1971], ["In", 0.25, 0.0, 0.1971], ["Ga", 0.0, 0.75, 0.1971], ["In", 0.25, 0.5, 0.1971], ["Ga", 0.5, 0.25, 0.1971], ["In", 0.75, 0.0, 0.1971], ["Ga", 0.5, 0.75, 0.1971], ["In", 0.75, 0.5, 0.1971], ["Sb", 0.1164, 0.125, 0.1479], ["Sb", 0.3836, 0.375, 0.1479], ["Sb", 0.1164, 0.625, 0.1479], ["Sb", 0.3836, 0.875, 0.1479], ["Sb", 0.6164, 0.125, 0.1479], ["Sb", 0.8836, 0.375, 0.1479], ["Sb", 0.6164, 0.625, 0.1479], ["Sb", 0.8836, 0.875, 0.1479], ["Ga", 0.0038, 0.9923, 0.0983], ["In", 0.2516, 0.2477, 0.098], ["Ga", 0.9979, 0.5007, 0.097], ["In", 0.2495, 0.7467, 0.0958], ["Ga", 0.5002, 0.997, 0.0985], ["In", 0.7556, 0.2484, 0.0985], ["Ga", 0.4968, 0.5037, 0.0994], ["In", 0.7501, 0.7509, 0.0973], ["Sb", 0.1294, 0.377, 0.0434], ["Sb", 0.3728, 0.1081, 0.0497], ["Sb", 0.102, 0.8588, 0.0455], ["Sb", 0.3913, 0.627, 0.0447], ["Sb", 0.6039, 0.3643, 0.0551], ["Sb", 0.8891, 0.1179, 0.0486], ["Sb", 0.619, 0.8812, 0.0476], ["Sb", 0.8713, 0.6145, 0.0483], ["Ga", 0.0556, 0.2006, 0.0099], ["In", 0.2389, 0.9819, 0.9983], ["Ga", 0.9719, 0.7398, 0.995], ["In", 0.3063, 0.4591, 0.9968], ["Ga", 0.5034, 0.2268, 0.0056], ["In", 0.7128, 0.0453, 0.001], ["Ga", 0.5237, 0.7472, 0.9948], ["In", 0.6973, 0.5169, 0.0076], ["O", 0.9023, 0.4489, 0.9189], ["O", 0.88, 0.2305, 0.7915], ["Ti", 0.9762, 0.5198, 0.6545], ["O", 0.6197, 0.873, 0.6623], ["Ti", 0.056, 0.4818, 0.8291], ["N", 0.7344, 0.101, 0.8589], ["Ti", 0.2208, 0.5565, 0.6428], ["N", 0.0196, 0.995, 0.55], ["Ti", 0.6038, 0.5474, 0.5669], ["N", 0.6001, 0.149, 0.9761], ["O", 0.0121, 0.9537, 0.7132], ["O", 0.4644, 0.1448, 0.536], ["O", 0.4153, 0.3268, 0.9767], ["Ti", 0.1217, 0.0985, 0.563], ["O", 0.8055, 0.3082, 0.6186], ["O", 0.7041, 0.1262, 0.6169], ["O", 0.1023, 0.4029, 0.533], ["N", 0.4616, 0.6218, 0.801], ["Ti", 0.2595, 0.1159, 0.8169], ["O", 0.253, 0.051, 0.5714], ["O", 0.2382, 0.4351, 0.6056], ["O", 0.2501, 0.7028, 0.655], ["Hf", 0.4832, 0.9433, 0.6582], ["O", 0.7645, 0.1096, 0.5421], ["Ti", 0.6659, 0.6246, 0.9253], ["N", 0.9242, 0.5501, 0.5524], ["O", 0.7692, 0.687, 0.8074], ["Hf", 0.5223, 0.5137, 0.8464], ["O", 0.0352, 0.8562, 0.7968], ["O", 0.2684, 0.7026, 0.9188], ["O", 0.8028, 0.3902, 0.842], ["Hf", 0.3762, 0.1311, 0.5924], ["O", 0.1086, 0.2204, 0.5982], ["Ti", 0.7747, 0.41, 0.9015], ["N", 0.5081, 0.4339, 0.5793], ["Hf", 0.6101, 0.3511, 0.7708], ["Hf", 0.1947, 0.8069, 0.797], ["O", 0.4878, 0.2088, 0.9005], ["Ti", 0.4579, 0.9941, 0.8476], ["O", 0.2343, 0.9734, 0.7947], ["Ti", 0.0947, 0.5705, 0.732], ["O", 0.9117, 0.207, 0.8695], ["Hf", 0.0205, 0.2016, 0.8208], ["O", 0.4401, 0.6249, 0.7141], ["O", 0.7269, 0.2738, 0.9046], ["O", 0.8364, 0.9344, 0.6497], ["Ti", 0.6295, 0.3394, 0.6023], ["Hf", 0.3195, 0.7271, 0.7163], ["O", 0.775, 0.82, 0.7301], ["O", 0.1454, 0.1313, 0.8539], ["O", 0.6786, 0.7876, 0.9162], ["O", 0.5378, 0.6492, 0.8904], ["N", 0.6981, 0.0792, 0.7105], ["Ti", 0.3752, 0.3194, 0.9217], ["O", 0.7396, 0.3389, 0.7323], ["O", 0.4563, 0.3837, 0.8033], ["Ti", 0.484, 0.3003, 0.5413], ["Ti", 0.8302, 0.7979, 0.9152], ["O", 0.3254, 0.2777, 0.5621], ["N", 0.8333, 0.9122, 0.8728], ["Hf", 0.0114, 0.8911, 0.8599], ["O", 0.3343, 0.057, 0.8613], ["O", 0.6075, 0.824, 0.8377], ["Ti", 0.4843, 0.2615, 0.8445], ["O", 0.5205, 0.2308, 0.7444], ["O", 0.6966, 0.4767, 0.9438], ["N", 0.848, 0.5394, 0.6282], ["O", 0.4407, 0.3467, 0.6801], ["O", 0.1714, 0.2516, 0.7894], ["O", 0.2198, 0.4562, 0.8149], ["O", 0.3334, 0.2077, 0.6441], ["N", 0.852, 0.2027, 0.6872], ["O", 0.172, 0.8587, 0.8618], ["Hf", 0.9833, 0.2467, 0.649], ["Ti", 0.7805, 0.0782, 0.6636], ["N", 0.1946, 0.7586, 0.5666], ["N", 0.6482, 0.5104, 0.7937], ["O", 0.4263, 0.3783, 0.498], ["Ti", 0.7911, 0.348, 0.6806], ["N", 0.3501, 0.798, 0.7746], ["O", 0.5027, 0.0412, 0.6074], ["O", 0.6862, 0.5304, 0.8717], ["O", 0.9695, 0.033, 0.8281], ["N", 0.2597, 0.9555, 0.9343], ["O", 0.9298, 0.5555, 0.8419], ["N", 0.6188, 0.6439, 0.9789], ["Hf", 0.3987, 0.2002, 0.7057], ["O", 0.151, 0.497, 0.6843], ["O", 0.3564, 0.8928, 0.6201], ["O", 0.0869, 0.5877, 0.6149], ["O", 0.7273, 0.6781, 0.5542], ["Ti", 0.4785, 0.7748, 0.8037], ["O", 0.0967, 0.6317, 0.5137], ["Ti", 0.6993, 0.9591, 0.8501], ["O", 0.4701, 0.8099, 0.9467], ["O", 0.7754, 0.0647, 0.941], ["Ti", 0.7005, 0.576, 0.6552], ["Ti", 0.1347, 0.9505, 0.69], ["O", 0.1285, 0.1192, 0.9737], ["O", 0.6215, 0.3104, 0.8335], ["O", 0.0398, 0.4925, 0.7716], ["N", 0.466, 0.048, 0.7074], ["O", 0.2049, 0.8601, 0.7245], ["N", 0.926, 0.1113, 0.6156], ["Ti", 0.7755, 0.2416, 0.8364], ["O", 0.8723, 0.3032, 0.5452], ["Ti", 0.2928, 0.351, 0.7886], ["O", 0.0045, 0.39, 0.6121], ["O", 0.8826, 0.8301, 0.9651], ["N", 0.6341, 0.2649, 0.5454], ["O", 0.3269, 0.1258, 0.7627], ["Hf", 0.3446, 0.9619, 0.7455], ["N", 0.5816, 0.7554, 0.7605], ["O", 0.6908, 0.1914, 0.7826], ["O", 0.2712, 0.2241, 0.9192], ["Hf", 0.9694, 0.9304, 0.605], ["Ti", 0.3053, 0.5871, 0.8016], ["Ti", 0.1286, 0.3604, 0.5831], ["Ti", 0.7501, 0.8311, 0.6753], ["Ti", 0.2537, 0.5746, 0.895], ["O", 0.5728, 0.9887, 0.887], ["O", 0.9654, 0.7564, 0.8878], ["N", 0.1954, 0.6607, 0.7537], ["Ti", 0.8642, 0.4323, 0.5776], ["O", 0.3589, 0.5497, 0.8586], ["Hf", 0.3873, 0.3651, 0.6216], ["Ti", 0.9857, 0.9904, 0.7701], ["O", 0.3962, 0.8564, 0.6978], ["O", 0.1124, 0.5422, 0.8824], ["O", 0.0371, 0.3516, 0.8401], ["N", 0.1138, 0.9115, 0.6332], ["N", 0.4115, 0.8471, 0.8629], ["Hf", 0.5806, 0.0769, 0.7601], ["O", 0.9293, 0.394, 0.6829], ["O", 0.0906, 0.229, 0.6911], ["Hf", 0.1823, 0.0883, 0.9141], ["Ti", 0.4129, 0.4784, 0.7085], ["O", 0.5739, 0.5847, 0.5109], ["Ti", 0.8014, 0.1673, 0.7436], ["O", 0.5168, 0.1263, 0.8226], ["O", 0.278, 0.2936, 0.7289], ["O", 0.6881, 0.9609, 0.792], ["O", 0.862, 0.0391, 0.7559], ["O", 0.673, 0.4223, 0.6549], ["O", 0.6752, 0.6104, 0.7067], ["Ti", 0.1719, 0.1859, 0.7331], ["Ti", 0.5352, 0.7978, 0.8964], ["O", 0.9854, 0.6127, 0.697], ["Ti", 0.2348, 0.8241, 0.6164], ["O", 0.5421, 0.4589, 0.7302], ["O", 0.0652, 0.1129, 0.7652], ["Ti", 0.5752, 0.6026, 0.7534], ["O", 0.5971, 0.6087, 0.6182], ["O", 0.4635, 0.3923, 0.8833], ["Ti", 0.7042, 0.8041, 0.7812], ["Hf", 0.9684, 0.5927, 0.9078], ["O", 0.0297, 0.0092, 0.9053], ["Ti", 0.6094, 0.1129, 0.568], ["O", 0.5999, 0.0028, 0.5311], ["O", 0.7151, 0.4553, 0.5684], ["O", 0.2945, 0.4605, 0.9311], ["O", 0.1294, 0.146, 0.5095], ["Ti", 0.7726, 0.5495, 0.825], ["Ti", 0.8411, 0.6681, 0.588], ["Hf", 0.6336, 0.1444, 0.9143], ["O", 0.2253, 0.0632, 0.7029], ["O", 0.774, 0.7172, 0.6405], ["O", 0.4704, 0.961, 0.7885], ["O", 0.3364, 0.2503, 0.8304], ["N", 0.5113, 0.2525, 0.6044], ["Hf", 0.8754, 0.0669, 0.8938], ["O", 0.222, 0.6752, 0.8328], ["O", 0.3238, 0.4794, 0.7528], ["Ti", 0.0649, 0.6788, 0.5689], ["N", 0.9489, 0.7706, 0.5829], ["Ti", 0.2862, 0.8395, 0.8992], ["Ti", 0.8271, 0.1824, 0.5831], ["O", 0.361, 0.5124, 0.653], ["O", 0.0295, 0.643, 0.9603], ["O", 0.8162, 0.6478, 0.9188]]}, "structure_after_r2scan": {"lattice_angstrom": [[12.697, 0.0, 0.0], [0.0, 12.697, 0.0], [0.0, 0.0, 32.203]], "sites_fractional": [["Ga", 0.0295, 0.0344, 0.4943], ["In", 0.2706, 0.2808, 0.4946], ["Ga", 0.0176, 0.5211, 0.5063], ["In", 0.2281, 0.7453, 0.5017], ["Ga", 0.5211, 0.0056, 0.4823], ["In", 0.7609, 0.2618, 0.4993], ["Ga", 0.4967, 0.4985, 0.4771], ["In", 0.7089, 0.6944, 0.4925], ["Sb", 0.1135, 0.382, 0.4459], ["Sb", 0.3867, 0.133, 0.4448], ["Sb", 0.1174, 0.8811, 0.447], ["Sb", 0.3694, 0.6369, 0.4443], ["Sb", 0.631, 0.3723, 0.4388], ["Sb", 0.8884, 0.1352, 0.4467], ["Sb", 0.6207, 0.8577, 0.4427], ["Sb", 0.8865, 0.6212, 0.4478], ["Ga", 0.0047, 0.2534, 0.3949], ["In", 0.2525, 0.0014, 0.3957], ["Ga", 0.9981, 0.7521, 0.3966], ["In", 0.2461, 0.4989, 0.3946], ["Ga", 0.5046, 0.2516, 0.3931], ["In", 0.7557, 0.0025, 0.3968], ["Ga", 0.4951, 0.7481, 0.3929], ["In", 0.759, 0.5066, 0.393], ["Sb", 0.1164, 0.125, 0.345], ["Sb", 0.3836, 0.375, 0.345], ["Sb", 0.1164, 0.625, 0.345], ["Sb", 0.3836, 0.875, 0.345], ["Sb", 0.6164, 0.125, 0.345], ["Sb", 0.8836, 0.375, 0.345], ["Sb", 0.6164, 0.625, 0.345], ["Sb", 0.8836, 0.875, 0.345], ["Ga", 0.0, 0.0, 0.2957], ["In", 0.25, 0.25, 0.2957], ["Ga", 0.0, 0.5, 0.2957], ["In", 0.25, 0.75, 0.2957], ["Ga", 0.5, 0.0, 0.2957], ["In", 0.75, 0.25, 0.2957], ["Ga", 0.5, 0.5, 0.2957], ["In", 0.75, 0.75, 0.2957], ["Sb", 0.1164, 0.375, 0.2464], ["Sb", 0.3836, 0.125, 0.2464], ["Sb", 0.1164, 0.875, 0.2464], ["Sb", 0.3836, 0.625, 0.2464], ["Sb", 0.6164, 0.375, 0.2464], ["Sb", 0.8836, 0.125, 0.2464], ["Sb", 0.6164, 0.875, 0.2464], ["Sb", 0.8836, 0.625, 0.2464], ["Ga", 0.0, 0.25, 0.1971], ["In", 0.25, 0.0, 0.1971], ["Ga", 0.0, 0.75, 0.1971], ["In", 0.25, 0.5, 0.1971], ["Ga", 0.5, 0.25, 0.1971], ["In", 0.75, 0.0, 0.1971], ["Ga", 0.5, 0.75, 0.1971], ["In", 0.75, 0.5, 0.1971], ["Sb", 0.1164, 0.125, 0.1479], ["Sb", 0.3836, 0.375, 0.1479], ["Sb", 0.1164, 0.625, 0.1479], ["Sb", 0.3836, 0.875, 0.1479], ["Sb", 0.6164, 0.125, 0.1479], ["Sb", 0.8836, 0.375, 0.1479], ["Sb", 0.6164, 0.625, 0.1479], ["Sb", 0.8836, 0.875, 0.1479], ["Ga", 0.0036, 0.9935, 0.0986], ["In", 0.2502, 0.2493, 0.0978], ["Ga", 0.9983, 0.5011, 0.0973], ["In", 0.2487, 0.7472, 0.0958], ["Ga", 0.4995, 0.9986, 0.0987], ["In", 0.7568, 0.2484, 0.0986], ["Ga", 0.4969, 0.5042, 0.0995], ["In", 0.7499, 0.7518, 0.0973], ["Sb", 0.13, 0.3823, 0.0435], ["Sb", 0.3757, 0.1133, 0.0497], ["Sb", 0.1043, 0.8635, 0.0459], ["Sb", 0.3937, 0.6317, 0.0452], ["Sb", 0.6082, 0.3695, 0.055], ["Sb", 0.891, 0.1198, 0.0485], ["Sb", 0.6215, 0.8872, 0.0479], ["Sb", 0.8742, 0.6171, 0.0484], ["Ga", 0.0563, 0.2072, 0.0109], ["In", 0.2387, 0.9907, 0.9993], ["Ga", 0.9732, 0.7477, 0.9965], ["In", 0.3049, 0.4679, 0.9974], ["Ga", 0.5044, 0.2358, 0.0063], ["In", 0.7144, 0.0534, 0.0014], ["Ga", 0.5254, 0.7542, 0.9959], ["In", 0.7006, 0.5239, 0.0077], ["O", 0.9037, 0.4615, 0.9203], ["O", 0.8824, 0.2423, 0.7929], ["Ti", 0.9843, 0.5285, 0.655], ["O", 0.6222, 0.8861, 0.6637], ["Ti", 0.0587, 0.496, 0.8301], ["N", 0.7373, 0.1137, 0.8599], ["Ti", 0.2264, 0.5715, 0.6432], ["N", 0.0254, 0.0031, 0.5522], ["Ti", 0.6123, 0.5568, 0.5694], ["N", 0.6024, 0.1584, 0.9772], ["O", 0.0138, 0.9691, 0.7147], ["O", 0.4631, 0.1719, 0.5415], ["O", 0.4149, 0.3375, 0.9785], ["Ti", 0.1294, 0.1069, 0.5617], ["O", 0.816, 0.3174, 0.6206], ["O", 0.7015, 0.1419, 0.6184], ["O", 0.1044, 0.4171, 0.5363], ["N", 0.465, 0.6361, 0.8031], ["Ti", 0.2606, 0.1287, 0.8184], ["O", 0.257, 0.0541, 0.5752], ["O", 0.2418, 0.4473, 0.6085], ["O", 0.254, 0.7184, 0.6563], ["Hf", 0.4862, 0.9574, 0.6599], ["O", 0.7561, 0.1156, 0.5431], ["Ti", 0.6676, 0.6379, 0.9263], ["N", 0.9293, 0.5591, 0.555], ["O", 0.7707, 0.7016, 0.8089], ["Hf", 0.5251, 0.5267, 0.8482], ["O", 0.0385, 0.8698, 0.7985], ["O", 0.2717, 0.7135, 0.9203], ["O", 0.8045, 0.4034, 0.8427], ["Hf", 0.373, 0.1456, 0.5933], ["O", 0.0996, 0.2218, 0.5979], ["Ti", 0.7769, 0.4224, 0.9018], ["N", 0.5123, 0.4484, 0.5817], ["Hf", 0.6135, 0.3637, 0.7717], ["Hf", 0.1972, 0.8189, 0.7987], ["O", 0.4894, 0.2229, 0.9027], ["Ti", 0.4604, 0.0096, 0.8496], ["O", 0.2375, 0.9869, 0.7968], ["Ti", 0.1016, 0.5835, 0.7326], ["O", 0.9137, 0.2213, 0.8711], ["Hf", 0.0223, 0.2158, 0.8225], ["O", 0.4425, 0.641, 0.7167], ["O", 0.7279, 0.2866, 0.9056], ["O", 0.8374, 0.9448, 0.6512], ["Ti", 0.6387, 0.351, 0.6061], ["Hf", 0.3218, 0.7429, 0.7168], ["O", 0.7779, 0.833, 0.7313], ["O", 0.1469, 0.1449, 0.8555], ["O", 0.6802, 0.8007, 0.9183], ["O", 0.5405, 0.6622, 0.8927], ["N", 0.7, 0.0919, 0.7124], ["Ti", 0.3773, 0.3298, 0.9233], ["O", 0.7451, 0.3518, 0.7346], ["O", 0.4585, 0.3987, 0.8056], ["Ti", 0.5001, 0.3163, 0.5445], ["Ti", 0.8324, 0.8095, 0.9174], ["O", 0.29, 0.2831, 0.5638], ["N", 0.8351, 0.9238, 0.8746], ["Hf", 0.0132, 0.9028, 0.8614], ["O", 0.3347, 0.0698, 0.8636], ["O", 0.6099, 0.8391, 0.8393], ["Ti", 0.4854, 0.2786, 0.8463], ["O", 0.5211, 0.2453, 0.746], ["O", 0.6971, 0.4895, 0.9439], ["N", 0.855, 0.5485, 0.6303], ["O", 0.4404, 0.3629, 0.6829], ["O", 0.1731, 0.2659, 0.7909], ["O", 0.2244, 0.4682, 0.8176], ["O", 0.3365, 0.2251, 0.6452], ["N", 0.8538, 0.213, 0.6887], ["O", 0.1737, 0.8704, 0.863], ["Hf", 0.986, 0.2564, 0.6476], ["Ti", 0.7813, 0.0904, 0.6645], ["N", 0.2013, 0.7678, 0.5676], ["N", 0.6506, 0.5237, 0.7946], ["O", 0.4215, 0.3869, 0.5027], ["Ti", 0.8001, 0.3585, 0.683], ["N", 0.3526, 0.8122, 0.7762], ["O", 0.5017, 0.0582, 0.6098], ["O", 0.6886, 0.5444, 0.8724], ["O", 0.9698, 0.0457, 0.8303], ["N", 0.263, 0.9648, 0.9356], ["O", 0.9322, 0.5689, 0.8431], ["N", 0.6228, 0.6533, 0.9806], ["Hf", 0.4002, 0.214, 0.7072], ["O", 0.1631, 0.5113, 0.6862], ["O", 0.3614, 0.9021, 0.6223], ["O", 0.0923, 0.6023, 0.6166], ["O", 0.731, 0.6846, 0.5565], ["Ti", 0.4795, 0.7897, 0.8052], ["O", 0.1011, 0.6401, 0.5151], ["Ti", 0.7022, 0.971, 0.8516], ["O", 0.473, 0.8207, 0.9488], ["O", 0.778, 0.0783, 0.9417], ["Ti", 0.7075, 0.5882, 0.6574], ["Ti", 0.1368, 0.9629, 0.692], ["O", 0.1326, 0.1275, 0.9753], ["O", 0.6227, 0.3244, 0.8345], ["O", 0.0469, 0.5057, 0.7726], ["N", 0.4685, 0.0626, 0.7093], ["O", 0.2066, 0.8736, 0.7268], ["N", 0.919, 0.1178, 0.6171], ["Ti", 0.7778, 0.2538, 0.8373], ["O", 0.876, 0.3096, 0.5462], ["Ti", 0.2934, 0.3634, 0.7901], ["O", 0.0166, 0.3993, 0.6134], ["O", 0.8824, 0.839, 0.9681], ["N", 0.6441, 0.2793, 0.5485], ["O", 0.3285, 0.1406, 0.7645], ["Hf", 0.3468, 0.9766, 0.7473], ["N", 0.5835, 0.7703, 0.762], ["O", 0.6924, 0.2051, 0.7841], ["O", 0.2732, 0.2346, 0.9214], ["Hf", 0.9726, 0.9399, 0.607], ["Ti", 0.3104, 0.5992, 0.8028], ["Ti", 0.1479, 0.3587, 0.5815], ["Ti", 0.7532, 0.8417, 0.6764], ["Ti", 0.2558, 0.5869, 0.8955], ["O", 0.575, 0.0023, 0.8889], ["O", 0.9678, 0.7694, 0.8904], ["N", 0.2011, 0.6742, 0.7551], ["Ti", 0.875, 0.4366, 0.5791], ["O", 0.3632, 0.5622, 0.86], ["Hf", 0.3913, 0.3825, 0.6247], ["Ti", 0.9875, 0.0037, 0.772], ["O", 0.398, 0.8729, 0.6998], ["O", 0.1139, 0.555, 0.8835], ["O", 0.0387, 0.3658, 0.8412], ["N", 0.1162, 0.9205, 0.6354], ["N", 0.4147, 0.8608, 0.8645], ["Hf", 0.5825, 0.0913, 0.7621], ["O", 0.9375, 0.4036, 0.6846], ["O", 0.0889, 0.2342, 0.6917], ["Hf", 0.1866, 0.0982, 0.9148], ["Ti", 0.4158, 0.4951, 0.7103], ["O", 0.5819, 0.5861, 0.512], ["Ti", 0.8031, 0.1801, 0.7448], ["O", 0.519, 0.1403, 0.8255], ["O", 0.2772, 0.3058, 0.73], ["O", 0.6898, 0.9739, 0.7932], ["O", 0.8643, 0.0529, 0.7585], ["O", 0.68, 0.4308, 0.6574], ["O", 0.6783, 0.624, 0.7087], ["Ti", 0.1728, 0.1986, 0.7341], ["Ti", 0.5368, 0.8114, 0.8984], ["O", 0.9928, 0.623, 0.6975], ["Ti", 0.2388, 0.8376, 0.6171], ["O", 0.5435, 0.4733, 0.7326], ["O", 0.0696, 0.1247, 0.7681], ["Ti", 0.578, 0.6175, 0.755], ["O", 0.6041, 0.6184, 0.6209], ["O", 0.466, 0.4054, 0.8851], ["Ti", 0.7068, 0.819, 0.7822], ["Hf", 0.9703, 0.6047, 0.9089], ["O", 0.0322, 0.0198, 0.9068], ["Ti", 0.6049, 0.1226, 0.5679], ["O", 0.5831, 0.0133, 0.5318], ["O", 0.7229, 0.464, 0.5723], ["O", 0.2949, 0.4727, 0.9321], ["O", 0.1368, 0.1467, 0.5077], ["Ti", 0.7736, 0.5631, 0.8254], ["Ti", 0.8476, 0.6739, 0.5897], ["Hf", 0.6351, 0.1567, 0.9153], ["O", 0.229, 0.0758, 0.7047], ["O", 0.779, 0.7263, 0.6426], ["O", 0.4728, 0.9756, 0.7905], ["O", 0.3384, 0.2629, 0.8319], ["N", 0.5133, 0.2722, 0.6067], ["Hf", 0.8792, 0.0801, 0.8947], ["O", 0.2252, 0.6867, 0.8343], ["O", 0.3262, 0.4919, 0.7546], ["Ti", 0.0711, 0.6901, 0.5702], ["N", 0.9542, 0.7788, 0.5847], ["Ti", 0.288, 0.8502, 0.9], ["Ti", 0.8236, 0.1887, 0.584], ["O", 0.3681, 0.5309, 0.6542], ["O", 0.0309, 0.6515, 0.9618], ["O", 0.8181, 0.6604, 0.9201]]}, "definitions": "The barrier for holes is the channel's valence edge less the insulator's, and that for electrons is the insulator's conduction edge less the channel's. By our own rule, the glass's valence edge passes over one filled level for every 20 anions, which in oxides usually puts it 0.2 to 0.7 eV under the highest, and with nitrogen can put it further. Its conduction edge passes over up to as many empty levels that are spread over fewer than ten atoms.", "notes_on_the_results": {"caveats": ["The channel has next to no gap in this calculation, and any that the real one has would lower the barrier for electrons."]}, "run_times": ["r²SCAN and HSE06 on the channel's crystal in our DFT code (8 atoms): 296 s on 16 vCPUs (Intel Xeon).", "melt, quench and vibrations of the glass with PET-MAD, 6 runs (104 atoms): 1,839 to 2,448 s each on 4 vCPUs (AMD EPYC).", "r²SCAN relaxation of the glass in our DFT code, 6 runs (104 atoms): 290 to 1,022 s each on 16 vCPUs (AMD EPYC, Intel Xeon).", "levels of the glass in our DFT code, once with HSE06 and twice with dielectric-dependent PBE0, 6 runs (104 atoms): 372 to 764 s each on 16 vCPUs (AMD EPYC, Intel Xeon).", "melt and quench of the insulator on the channel with PET-MAD, 10 runs (268 atoms): 1,171 to 1,939 s each on 16 vCPUs (AMD EPYC).", "r²SCAN relaxation of the stack in our DFT code, 10 runs (268 atoms): 574 to 1,452 s each on 16 vCPUs (AMD EPYC, Intel Xeon)."]}